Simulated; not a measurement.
{"formula": "Mg2CoO4", "space_group": "Fd-3m", "property": "Bader charges", "method": {"name": "r²SCAN+U (U = 2.3 eV on Co), with Bader's analysis of the density", "program": "our DFT code", "known_error": "In our tests on over 100 crystals, our DFT code's and VASP's mean charges of an element differed by 0.01 e in the median, and by about 0.3 e at most, in perchlorates, where our DFT code's match a calculation with all the electrons."}, "notes": ["A Bader charge is not an oxidation state: in a salt it's usually smaller, and in an alloy it also counts how the atoms share the space.", "Our own script averages the atoms' charges, and gives any maximum of the density on a bond between two like atoms of a non-metal or metalloid to those atoms.", "The remaining notes are on the crystal's structure and ground state.", "In our tests on oxides, the gap in r²SCAN with a U missed measured ones by 0.5 eV on average, and was about as often too wide as too narrow.", "r²SCAN+U can choose the wrong magnetic order, or give one to a crystal that really has none."], "structure": {"origin_choice": 2, "cell": {"a": 8.315}, "sites": [["Mg", "16c", 0, 0, 0], ["Co", "8b", 0.375, 0.375, 0.375], ["O", "32e", 0.2488, 0.2488, 0.2488]], "relaxed_in": "r²SCAN+U (U = 2.3 eV on Co)", "starting_structure": "a calculated one from the Open Quantum Materials Database"}, "values": {"mean_charges_e": {"Mg": 1.75, "Co": 1.82, "O": -1.33}, "mean_basin_volumes_Å3": {"Mg": 4.5, "Co": 8.7, "O": 13.6}}, "ground_state": {"method": "r²SCAN+U", "program": "our DFT code", "energy_above_hull_meV_per_atom": 138, "magnetic_order": "antiferromagnetic"}, "run_times": {"this_property": ["Our DFT code, r²SCAN+U single point with Bader charges (28 atoms, 150 k-points, spin-polarised): 39 s on 16 vCPUs (AMD EPYC)."]}}